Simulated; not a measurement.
{"formula": "Rb3Ac2BiS6", "space_group": "C2/m", "property": "point defect", "of": {"defect": "Rb on Ac's site"}, "method": {"name": "HSE06 supercell at one k-point, with the atoms held where r²SCAN+rVV10 left them after a search in PBEsol, and corrected for its size", "program": "VASP 6.6.1, with our DFT code for the band gap and the permittivities, and pydefect 0.10.1 for the correction", "known_error": "This sort of defect wasn't checked systematically, but donors' levels deeper than 0.1 eV were 0.3 eV from measured ones on average, and anion vacancies' 0.5 eV; it binds localised holes less deeply than our study in r²SCAN, by up to 2 eV in the widest gaps."}, "notes": ["Charges from 0 to −2 were calculated, in a supercell of 48 atoms whose images lie 11.8 Å apart. There, at one mean-value k-point, away from Γ, VASP relaxed nine defect structures with PBEsol, and then, with r²SCAN+rVV10, the best at each charge that the defect held. A relaxation stops, often at its first step in the second functional, once it is predicted to gain under 4 meV more in the first or 8 meV in the second, and that gain is counted. One that runs out of steps may have up to 50 meV left. The size correction (after Kumagai and Oba) uses a static permittivity of 9 to 22 by axis.", "This Rb has no valence electron left to give once the defect's charge is −2, so at 0 the further holes are on the host's atoms. Only the nearest neighbours are listed, so longer bonds may be left out.", "In such a compound of Bi, HSE06's gap may be too wide as well as too narrow, and the levels' depths err with it.", "The remaining notes are on the crystal's structure and ground state.", "Without spin–orbit coupling, the gap in r²SCAN+rVV10 of a compound of Pb, Bi or Po can be far wider than the real one, as it is in PbTe and Bi₂Te₃.", "With spin–orbit coupling a gap in r²SCAN+rVV10 is usually too narrow, so it needn't be nearer the real one than the gap without."], "caution": "Some of these results are doubtful; see the notes after them.", "structure": {"cell": {"a": 7.508, "b": 13.004, "c": 8.04, "beta": 108.14}, "sites": [["Rb", "2a", 0, 0, 0], ["Rb", "4g", 0, 0.3337, 0], ["Bi", "2d", 0, 0.5, 0.5], ["Ac", "4h", 0, 0.1667, 0.5], ["S", "4i", 0.2467, 0, 0.7055], ["S", "8j", 0.2295, 0.3391, 0.7059]], "relaxed_in": "r²SCAN+rVV10", "starting_structure": "a calculated one from the Alexandria database"}, "values": {"host_band_gap_eV": 3.76, "stable_charges": null, "transition_levels": [{"charges": "0/-2", "above_valence_band_eV": null, "below_conduction_band_eV": null}]}, "ground_state": {"method": "r²SCAN+rVV10", "program": "our DFT code", "energy_above_hull_meV_per_atom": 3, "magnetic_order": "none"}, "notes_on_the_results": {"notes": ["VASP then ran HSE06 on three of the defect's structures and on the perfect cell, with the atoms held. Those are the states that were stable in r²SCAN or might become so, and the hybrid hasn't tested any other charge. The valence-band top is the perfect cell's highest level, moved by r²SCAN's step from its k-point to the true top, and the gap of 3.8 eV is HSE06's by our DFT code. These values leave out spin–orbit coupling, which narrows the ground state's gap by 0.53 eV.", "As the Fermi level rises through the gap, the defect's charge seems to go from 0 to −2. (0/−2) isn't settled: at a charge of −1, the study in r²SCAN, with self-interaction taken out, traps its hole, and the hybrid binds it less than that study does, and by under 0.6 eV if at all, on a structure from that study. Whatever that state's energy, the charges 0 and −2 cross 0.64 eV above the valence-band top and 3.11 eV below the conduction-band bottom. The charge of 0 may not be stable at all, since the state at a charge of −1 may lie lower. No positive state was found to be stable in the gap.", "Counting from the valence-band top, the study from r²SCAN+rVV10's energies, in the same gap, has (0/−1) unsettled at 0.12 eV; (−1/−2) at 0.83 eV. That study's energy at a charge of −1 isn't plain r²SCAN's, whose self-interaction tends to spread a carrier. The trapped hole's energy is taken from its orbital, as calculated in the same structure without that carrier.", "At a charge of −2, it has 6 S at 3.20 Å, where Ac had 6 S at 2.99 Å. At a charge of 0, it has 6 S at 3.00 to 3.20 Å, where Ac had 6 S at 2.99 Å, and lies 0.5 Å off the site, and 2 S atoms have moved 0.9 Å off their sites, and two S have formed a bond of 2.15 Å.", "With self-interaction taken out, the study in r²SCAN traps a hole 0.83 eV from the valence-band top, at a charge of −1. Methods can differ by half an eV or more on such a carrier, even on one structure.", "No run was made at a positive charge, since the search stops where PBEsol shows no level of the defect's own for more holes, so such a state isn't ruled out.", "These further numbers aren't settled. A state at a charge of −1 isn't counted, since a carrier is bound less than in r²SCAN with its self-interaction taken out. If it is counted, then by HSE06's own states, at 0, −1 and −2, the metastable (−1/−2) lies 0.35 eV above the valence-band top."]}, "run_times": {"this_property": ["Our DFT code, r²SCAN single point, 2 runs (12 atoms): 9 s (3×3×3 k-mesh) and 23 s (5×5×5 k-mesh) on 4 vCPUs (AMD EPYC).", "Our DFT code, r²SCAN single point with band energies, 3 runs (12 atoms, 3×3×3 k-mesh): from 13 s (bands at 75 k-points) to 14 s (bands at 78 k-points) on 16 vCPUs (AMD EPYC), summing to 40 s.", "Our DFT code, r²SCAN single point with band energies (12 atoms, 63 k-points, bands at 4 k-points): 28 s on 4 vCPUs (AMD EPYC).", "Our DFT code, HSE06 single point with band energies (12 atoms, 18 k-points, bands at 6 k-points): 3.9 min on 16 vCPUs (AMD EPYC).", "Our DFT code, r²SCAN DFPT Γ-point phonons, permittivity and Born charges with their ground state (12 atoms, 3×3×3 k-mesh, 4×4×4 k-mesh for the field's response in a reduced basis, 384-point k-mesh for the sum of the electric susceptibility): 3.8 min on 16 vCPUs (AMD EPYC).", "pydefect, finite-size charge corrections, 13 runs: 2 to 3 s each on 4 vCPUs, summing to 29 s.", "Its runs, timed or not, include those on the perfect crystal, and the semilocal search for the defect's structures."]}}